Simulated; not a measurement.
{"formula": "Ba2Si2O5(OH)2·H2O", "space_group": "Fdd2", "property": "electric field gradients and quadrupole couplings", "method": {"name": "r²SCAN", "program": "dft", "known_error": "In our tests on 74 crystals, 83 quadrupole couplings of various elements lay typically 10% from the measured ones, and within 25% four times in five, though small ones can be far off."}, "notes": ["The gradients are for atoms at rest. Vzz is the tensor's principal value of largest size. A coupling is the size of eQVzz/h, for the isotope's tabulated quadrupole moment Q (Stone, IAEA, INDC(NDS)-0833, 2021). A site's number counts its element's sites in the structure's order.", "Our tests had no ²H. Where water or a CH₃, NH₃ or NH₄ group turns, a measured coupling is an average, and can be far smaller.", "The remaining notes are on the crystal's structure and ground state.", "The gap in r²SCAN is typically 20 to 30% too narrow, by our tests."], "caution": "Some of these results are doubtful; see the notes after them.", "values": {"sites": {"Ba": {"Vzz_1e21_V_per_m2": 9.32, "asymmetry": 0.58, "isotope": "137Ba", "quadrupole_coupling_size_MHz": 53.2, "highest_NQR_line_MHz": 28.1}, "H1": {"Vzz_1e21_V_per_m2": 2.06, "asymmetry": 0.06, "isotope": "2H", "quadrupole_coupling_size_MHz": 0.143, "highest_NQR_line_MHz": 0.109}, "H2": {"Vzz_1e21_V_per_m2": 2.95, "asymmetry": 0.13, "isotope": "2H", "quadrupole_coupling_size_MHz": 0.204, "highest_NQR_line_MHz": 0.159}, "Si": {"Vzz_1e21_V_per_m2": -3.8, "asymmetry": 0.59}, "O1": {"Vzz_1e21_V_per_m2": 9.34, "asymmetry": 0.28, "Vzz_axis": "towards a neighbouring Si", "isotope": "17O", "quadrupole_coupling_size_MHz": 5.78, "highest_NQR_line_MHz": 1.71}, "O2": {"Vzz_1e21_V_per_m2": -11.0, "asymmetry": 0.94, "Vzz_axis": "at 90° to the line to its nearest atom, an H", "isotope": "17O", "quadrupole_coupling_size_MHz": 6.81, "highest_NQR_line_MHz": 1.82}, "O3": {"Vzz_1e21_V_per_m2": 4.14, "asymmetry": 0.51, "Vzz_axis": "towards a neighbouring Si", "isotope": "17O", "quadrupole_coupling_size_MHz": 2.56, "highest_NQR_line_MHz": 0.734}, "O4": {"Vzz_1e21_V_per_m2": 9.03, "asymmetry": 0.58, "Vzz_axis": "at 20° to the line to its nearest atom, an H", "isotope": "17O", "quadrupole_coupling_size_MHz": 5.59, "highest_NQR_line_MHz": 1.58}, "O5": {"Vzz_1e21_V_per_m2": 3.84, "asymmetry": 0.47, "Vzz_axis": "towards a neighbouring Si", "isotope": "17O", "quadrupole_coupling_size_MHz": 2.38, "highest_NQR_line_MHz": 0.686}}}, "structure": {"cell": {"a": 12.354, "b": 21.265, "c": 6.334}, "sites": [["Ba", "16b", 0.0745, 0.1764, 0], ["H", "16b", 0.0306, 0.3293, 0.9676], ["H", "16b", 0.0396, 0.0283, 0.087], ["Si", "16b", 0.0734, 0.0652, 0.4935], ["O", "8a", 0, 0, 0.5115], ["O", "8a", 0, 0, 0.9893], ["O", "16b", 0.0145, 0.1208, 0.622], ["O", "16b", 0.0601, 0.2968, 0.8634], ["O", "16b", 0.1026, 0.08, 0.2522]], "relaxed_in": "r²SCAN", "starting_structure": "a guess, made by putting other elements into another crystal's structure, and relaxing or resizing it with learned potentials"}, "ground_state": {"method": "r²SCAN", "program": "dft", "energy_above_hull_meV_per_atom": 2, "magnetic_order": "none"}, "notes_on_the_results": {"notes": ["By Löwdin's projections, O1's p orbital along the axis of Vzz holds 1.59 electrons, and the two across it 1.81 each on average; O2's p orbital along the axis of Vzz holds 1.89 electrons, and the two across it 1.58 each on average; O4's p orbital along the axis of Vzz holds 1.53 electrons, and the two across it 1.79 each on average. These counts move charge from anions to cations, so they compare only between sites with like neighbours, and to about 0.03 electron. In our tests such counts followed large changes of a gradient, but not always those of about 10%.", "Where the asymmetry is near 1, Vzz's sign and axis say little."]}, "run_times": {"this_property": ["r²SCAN single point with electric field gradients (32 atoms, 96 k-points): 32 s on 16 vCPUs (Intel Xeon).", "r²SCAN single point (32 atoms, 96 k-points): 39 s on 16 vCPUs (Intel Xeon).", "Together these used 19 vCPU-minutes."]}}